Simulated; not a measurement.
{"formula": "RbNd(CO3)2", "space_group": "C2/c", "property": "effective masses", "method": {"name": "r²SCAN without spin–orbit coupling or phonons, as the bare bands' conductivity masses, averaged over each edge's carriers at 300 K", "program": "Our DFT code and BoltzTraP2 26.3.1"}, "notes": ["A carrier's mass is the harmonic mean over directions.", "The distance to the next band is the least at one k-point, among the states within 0.1 eV of the edge.", "Real 4f levels, which are left out, can lie within the gap, and then take the place of a band edge.", "Coordinates of k are in the reciprocal axes of the conventional cell.", "The remaining notes are on the crystal's structure and ground state.", "Nd is calculated as trivalent, with its 4f electrons held in the core, so their moment and levels are left out. Its PAW file is pslibrary's, regenerated with an added f projector that was set by agreement with VASP.", "The gap in r²SCAN is usually too narrow, but the 4f levels that are left out, above all Pr's and Tb's, can really lie inside a wide gap, and make the real one narrower still."], "caution": "Some of these results are doubtful; see the notes after them.", "structure": {"cell": {"a": 8.856, "b": 9.737, "c": 7.214, "beta": 111.36}, "sites": [["Rb", "4e", 0, 0.1195, 0.25], ["Nd", "4e", 0, 0.6003, 0.25], ["C", "8f", 0.2295, 0.3804, 0.2571], ["O", "8f", 0.0889, 0.3843, 0.1109], ["O", "8f", 0.1741, 0.2195, 0.7237], ["O", "8f", 0.2375, 0.0197, 0.6186]], "relaxed_in": "r²SCAN", "starting_structure": "a calculated one from the Alexandria database"}, "values": {"electron_mass_mₑ": 1.2, "electron_masses_by_direction_mₑ": {"at 4° from the normal to the bc plane": 0.91, "along b": 1.0, "at 4° from c": 2.8}, "electron_density_of_states_mass_mₑ": 1.3, "effective_density_of_conduction_states_at_300_K_per_cm3": 3.9e+19, "conduction_bottom_at": "zone-boundary point k = (0, 1, 0)", "distance_to_the_next_conduction_band_eV": 0.25, "hole_mass_mₑ": 5.5, "hole_masses_by_direction_mₑ": {"at 21° from [101]": 3.1, "along b": 6.1, "at 9° from [10−1]": 17}, "hole_density_of_states_mass_mₑ": 7.7, "effective_density_of_valence_states_at_300_K_per_cm3": 5.4e+20, "valence_top_at": "zone-boundary point k = (0, 1, 0)", "distance_to_the_next_valence_band_eV": 0.12}, "ground_state": {"method": "r²SCAN", "program": "our DFT code", "energy_above_hull_meV_per_atom": 0, "magnetic_order_without_4f_moments": "none"}, "notes_on_the_results": {"on_the_method": {"known_error": "We have no test on bands as narrow as its holes', whose masses depend strongly on the functional, and whose real carriers often hop as small polarons."}}, "run_times": {"this_property": ["Our DFT code, r²SCAN single point with band energies, 5 runs (20 atoms, 36 k-points): from 11 s (bands at 56 k-points) to 32 s (bands at 320 k-points) on 16 vCPUs (Intel Xeon), summing to 97 s.", "BoltzTraP2, band interpolation and Boltzmann transport (20 atoms, 6 bands, 571 irreducible k-points): 6 s on 4 vCPUs (Intel Xeon).", "Together these used 26 vCPU-minutes."]}}